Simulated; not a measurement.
{"material": "Ge₀.₉₆₈₇₅Sn₀.₀₃₁₂₅/ZnSe₀.₇₅Te₀.₂₅ on GaAs(110)", "family": "junctions between semiconductors of different families", "design": {"substrate": "GaAs", "face": "110", "first": "Ge0.96875Sn0.03125", "second": "ZnSe0.75Te0.25"}, "junction": "Ge₀.₉₆₈₇₅Sn₀.₀₃₁₂₅/ZnSe₀.₇₅Te₀.₂₅ on GaAs(110)", "substrate": "GaAs", "face": "110", "method": "VASP. Each layer is strained to the substrate's lattice and relaxed in r²SCAN+rVV10. Its band edges are HSE06's, plus the shift that spin–orbit coupling gives the valence edge in r²SCAN. A superlattice of the two, relaxed in r²SCAN, lines them up. An alloy's conduction edge is the centre of its lowest unfolded valley. Its valence edge comes from the centre of its cell's three top levels, split again by the standard three-band formula, with its parents' calculated splitting under this strain and the cell's own strength of spin–orbit coupling.", "check_against_measurements": {"summary": "Against 14 measured junctions between families, the barrier for holes missed by 0.38 eV on average and by up to 0.75. Ten have germanium or its tin alloy as one side, six of them from one laboratory, and all ten steps came out too large in size. Only two join a III–V to a II–VI, and both came out about 0.2 eV too small. The other two, with silicon and copper chloride, came out 0.6 eV too small, and silicon-rich layers were left out of these rules after that was seen. Ten were measured on (001), where the offset depends on the interface's make-up, and all were calculated on (110). Barriers for electrons missed by 0.34 on average, their changes were no better than predicting none, and the gaps weren't scored.", "properties": {"barrier for holes": {"bar": "missed, with values 0.38 eV off on average against a bar of 0.34, though its error in a change is 0.17 where predicting no change has 0.49", "least_change_taken_as_resolved": "0.65 eV"}}, "failed": {"barrier for electrons": "an error in a change of 0.34 eV, against a bar of 0.17 and 0.33 for predicting no change"}}, "limits": "The atoms are at rest and the interfaces abrupt. Each layer is taken as coherent and uniform, whether or not it could be grown so. This method's gaps are mostly too small, by up to about 0.3 eV in cubic III–V compounds, 0.5 in cubic II–VI ones and 0.9 in ZnO, so it can close a narrow gap that is really open. Real interfaces between families mix and dope each other, which is left out. Against the centre of the top levels in cells of 256 atoms, in r²SCAN without spin–orbit coupling, an alloy's valence edge was mostly within 0.04 eV, but up to 0.12 too low in alloys of very unlike anions, whose highest, partly localised level lay up to 0.18 above it. The small cell also mixes the valleys, so the conduction edge can lie 0.3 eV above the cell's lowest level, and is then uncertain by about 0.1.", "definition": "A barrier is the step in energy that a carrier meets in passing from the first layer into the second, as the mean of the superlattice's two interfaces. For electrons it is the second layer's conduction edge less the first's, and for holes the first layer's valence edge less the second's.", "barriers_eV": {"HSE06": {"electrons": 0.218, "holes": 1.211}, "HSE06 with spin–orbit coupling": {"electrons": 0.218, "holes": 1.156}}, "alignment_as_calculated": "of type I, with both carriers in the first layer, though its smaller barrier is near enough to zero for the method's error to change the type", "first_layer": {"material": "Ge0.96875Sn0.03125", "cell": "one special quasirandom structure of 32 atoms", "unstrained_a_by_Vegards_law_A": 5.678, "mean_strain_in_plane_percent": -0.48, "strain_along_growth_axis_percent": 0.33, "mean_tensile_stress_in_plane_GPa": -0.9, "mean_bond_lengths_A": {"Ge–Ge": 2.446, "Ge–Sn": 2.568}, "band_gap_eV": {"HSE06": 0.676, "HSE06 with spin–orbit coupling": 0.579}, "HSE06_valleys_above_conduction_edge_eV": {"L": [0.09, 0.09, 0.0, 0.0], "Γ": [0.05], "Δ": [0.32, 0.32, 0.27], "X": [0.48, 0.48, 0.4]}, "splitting_of_top_two_valence_bands_from_its_parents_under_this_strain_eV": 0.04, "small_cells_own_highest_level_above_the_valence_edge_eV": 0.0, "structure_before_relaxing": {"cell_A": [[7.992, 0.0, 0.0], [0.0, 11.302, 0.0], [0.0, 0.0, 8.053]], "symbols": ["Ge", "Ge", "Ge", "Ge", "Ge", "Ge", "Ge", "Ge", "Ge", "Ge", "Ge", "Ge", "Ge", "Ge", "Ge", "Ge", "Ge", "Ge", "Ge", "Ge", "Ge", "Ge", "Ge", "Ge", "Ge", "Ge", "Ge", "Ge", "Ge", "Sn", "Ge", "Ge"], "positions_A": [[0.0, 0.0, 1.007], [0.0, 1.413, 3.02], [1.998, 2.826, 3.02], [1.998, 4.238, 1.007], [0.0, 0.0, 5.033], [0.0, 1.413, 7.046], [1.998, 2.826, 7.046], [1.998, 4.238, 5.033], [0.0, 5.651, 1.007], [0.0, 7.064, 3.02], [1.998, 8.476, 3.02], [1.998, 9.889, 1.007], [0.0, 5.651, 5.033], [0.0, 7.064, 7.046], [1.998, 8.476, 7.046], [1.998, 9.889, 5.033], [3.996, 0.0, 1.007], [3.996, 1.413, 3.02], [5.994, 2.826, 3.02], [5.994, 4.238, 1.007], [3.996, 0.0, 5.033], [3.996, 1.413, 7.046], [5.994, 2.826, 7.046], [5.994, 4.238, 5.033], [3.996, 5.651, 1.007], [3.996, 7.064, 3.02], [5.994, 8.476, 3.02], [5.994, 9.889, 1.007], [3.996, 5.651, 5.033], [3.996, 7.064, 7.046], [5.994, 8.476, 7.046], [5.994, 9.889, 5.033]]}, "structure_after_relaxing": {"cell_A": [[7.992, 0.0, 0.0], [0.0, 11.302, 0.0], [0.0, 0.0, 8.057]], "symbols": ["Ge", "Ge", "Ge", "Ge", "Ge", "Ge", "Ge", "Ge", "Ge", "Ge", "Ge", "Ge", "Ge", "Ge", "Ge", "Ge", "Ge", "Ge", "Ge", "Ge", "Ge", "Ge", "Ge", "Ge", "Ge", "Ge", "Ge", "Ge", "Ge", "Sn", "Ge", "Ge"], "positions_A": [[-0.0, 0.027, 1.023], [0.0, 1.409, 3.021], [1.981, 2.805, 3.021], [1.982, 4.212, 1.023], [0.0, 0.026, 5.019], [0.0, 1.411, 7.049], [1.998, 2.828, 7.049], [1.982, 4.212, 5.019], [0.0, 5.657, 1.008], [-0.0, 7.061, 3.021], [1.997, 8.477, 3.021], [1.982, 9.91, 1.022], [-0.0, 5.657, 5.035], [-0.0, 7.07, 7.049], [1.914, 8.557, 7.049], [1.982, 9.91, 5.02], [3.996, 0.004, 1.007], [3.996, 1.409, 3.021], [6.011, 2.805, 3.021], [6.01, 4.212, 1.023], [3.996, 0.004, 5.035], [3.996, 1.41, 7.049], [5.994, 2.828, 7.049], [6.01, 4.212, 5.019], [3.996, 5.577, 1.093], [3.996, 7.053, 3.021], [5.995, 8.477, 3.021], [6.01, 9.91, 1.022], [3.996, 5.577, 4.949], [3.996, 7.058, 7.049], [6.078, 8.557, 7.049], [6.01, 9.91, 5.02]]}}, "second_layer": {"material": "ZnSe0.75Te0.25", "cell": "one special quasirandom structure of 32 atoms", "unstrained_a_by_Vegards_law_A": 5.757, "mean_strain_in_plane_percent": -1.84, "strain_along_growth_axis_percent": 1.52, "mean_tensile_stress_in_plane_GPa": -2.2, "mean_bond_lengths_A": {"Zn–Se": 2.443, "Zn–Te": 2.58}, "band_gap_eV": {"HSE06": 2.105, "HSE06 with spin–orbit coupling": 1.953}, "HSE06_valleys_above_conduction_edge_eV": {"Γ": [0.0], "L": [1.19, 1.19, 0.88, 0.88], "X": [1.23, 1.23, 1.0], "Δ": [1.32, 1.33, 1.1]}, "splitting_of_top_two_valence_bands_from_its_parents_under_this_strain_eV": 0.121, "small_cells_own_highest_level_above_the_valence_edge_eV": 0.093, "structure_before_relaxing": {"cell_A": [[7.992, 0.0, 0.0], [0.0, 11.302, 0.0], [0.0, 0.0, 8.233]], "symbols": ["Zn", "Se", "Zn", "Se", "Zn", "Se", "Zn", "Se", "Zn", "Se", "Zn", "Se", "Zn", "Te", "Zn", "Se", "Zn", "Se", "Zn", "Se", "Zn", "Te", "Zn", "Te", "Zn", "Se", "Zn", "Se", "Zn", "Te", "Zn", "Se"], "positions_A": [[0.0, 0.0, 1.029], [0.0, 1.413, 3.087], [1.998, 2.826, 3.087], [1.998, 4.238, 1.029], [0.0, 0.0, 5.146], [0.0, 1.413, 7.204], [1.998, 2.826, 7.204], [1.998, 4.238, 5.146], [0.0, 5.651, 1.029], [0.0, 7.064, 3.087], [1.998, 8.476, 3.087], [1.998, 9.889, 1.029], [0.0, 5.651, 5.146], [0.0, 7.064, 7.204], [1.998, 8.476, 7.204], [1.998, 9.889, 5.146], [3.996, 0.0, 1.029], [3.996, 1.413, 3.087], [5.994, 2.826, 3.087], [5.994, 4.238, 1.029], [3.996, 0.0, 5.146], [3.996, 1.413, 7.204], [5.994, 2.826, 7.204], [5.994, 4.238, 5.146], [3.996, 5.651, 1.029], [3.996, 7.064, 3.087], [5.994, 8.476, 3.087], [5.994, 9.889, 1.029], [3.996, 5.651, 5.146], [3.996, 7.064, 7.204], [5.994, 8.476, 7.204], [5.994, 9.889, 5.146]]}, "structure_after_relaxing": {"cell_A": [[7.992, 0.0, 0.0], [0.0, 11.302, 0.0], [0.0, 0.0, 8.266]], "symbols": ["Zn", "Se", "Zn", "Se", "Zn", "Se", "Zn", "Se", "Zn", "Se", "Zn", "Se", "Zn", "Te", "Zn", "Se", "Zn", "Se", "Zn", "Se", "Zn", "Te", "Zn", "Te", "Zn", "Se", "Zn", "Se", "Zn", "Te", "Zn", "Se"], "positions_A": [[0.013, 0.017, 1.051], [0.022, 1.365, 3.084], [1.991, 2.795, 3.099], [1.983, 4.19, 1.082], [0.001, 0.042, 5.147], [0.021, 1.361, 7.248], [1.911, 2.909, 7.242], [1.982, 4.186, 5.125], [0.005, 5.608, 1.136], [0.011, 7.077, 3.077], [1.985, 8.487, 3.087], [1.978, 9.896, 1.089], [0.092, 5.7, 5.063], [0.013, 7.074, 7.252], [1.999, 8.693, 7.242], [1.978, 9.901, 5.111], [3.983, -0.061, 1.133], [3.977, 1.374, 3.083], [6.002, 2.711, 3.012], [6.004, 4.199, 1.084], [3.998, -0.041, 5.06], [3.979, 1.363, 7.243], [6.085, 2.836, 7.329], [6.009, 4.19, 5.125], [3.985, 5.593, 1.124], [3.982, 7.077, 3.08], [6.005, 8.471, 3.098], [6.012, 9.899, 1.085], [3.905, 5.672, 5.073], [3.982, 7.073, 7.249], [5.993, 8.67, 7.228], [6.015, 9.901, 5.109]]}}, "superlattice_before_relaxing": {"cell_A": [[7.992, 0.0, 0.0], [0.0, 11.302, 0.0], [0.0, 0.0, 32.644]], "symbols": ["Ge", "Ge", "Ge", "Ge", "Ge", "Ge", "Ge", "Ge", "Ge", "Ge", "Ge", "Ge", "Ge", "Ge", "Ge", "Ge", "Ge", "Ge", "Ge", "Ge", "Ge", "Ge", "Ge", "Ge", "Ge", "Ge", "Ge", "Ge", "Ge", "Sn", "Ge", "Ge", "Ge", "Ge", "Ge", "Ge", "Ge", "Ge", "Ge", "Ge", "Ge", "Ge", "Ge", "Ge", "Ge", "Ge", "Ge", "Ge", "Ge", "Ge", "Ge", "Ge", "Ge", "Ge", "Ge", "Ge", "Ge", "Ge", "Ge", "Ge", "Ge", "Sn", "Ge", "Ge", "Zn", "Se", "Zn", "Se", "Zn", "Se", "Zn", "Se", "Zn", "Se", "Zn", "Se", "Zn", "Te", "Zn", "Se", "Zn", "Se", "Zn", "Se", "Zn", "Te", "Zn", "Te", "Zn", "Se", "Zn", "Se", "Zn", "Te", "Zn", "Se", "Zn", "Se", "Zn", "Se", "Zn", "Se", "Zn", "Se", "Zn", "Se", "Zn", "Se", "Zn", "Te", "Zn", "Se", "Zn", "Se", "Zn", "Se", "Zn", "Te", "Zn", "Te", "Zn", "Se", "Zn", "Se", "Zn", "Te", "Zn", "Se"], "positions_A": [[-0.0, 0.027, 1.023], [-0.0, 1.409, 3.021], [1.981, 2.805, 3.021], [1.982, 4.212, 1.023], [-0.0, 0.026, 5.019], [-0.0, 1.411, 7.049], [1.998, 2.828, 7.049], [1.982, 4.212, 5.019], [-0.0, 5.657, 1.008], [-0.0, 7.061, 3.021], [1.997, 8.477, 3.021], [1.982, 9.91, 1.022], [-0.0, 5.657, 5.035], [-0.0, 7.07, 7.049], [1.914, 8.557, 7.049], [1.982, 9.91, 5.02], [3.996, 0.004, 1.007], [3.996, 1.409, 3.021], [6.011, 2.805, 3.021], [6.01, 4.212, 1.023], [3.996, 0.004, 5.035], [3.996, 1.41, 7.049], [5.994, 2.828, 7.049], [6.01, 4.212, 5.019], [3.996, 5.577, 1.093], [3.996, 7.053, 3.021], [5.995, 8.477, 3.021], [6.01, 9.91, 1.022], [3.996, 5.577, 4.949], [3.996, 7.058, 7.049], [6.078, 8.557, 7.049], [6.01, 9.91, 5.02], [-0.0, 0.027, 9.08], [-0.0, 1.409, 11.078], [1.981, 2.805, 11.078], [1.982, 4.212, 9.08], [-0.0, 0.026, 13.076], [-0.0, 1.411, 15.106], [1.998, 2.828, 15.106], [1.982, 4.212, 13.076], [-0.0, 5.657, 9.064], [-0.0, 7.061, 11.078], [1.997, 8.477, 11.078], [1.982, 9.91, 9.079], [-0.0, 5.657, 13.091], [-0.0, 7.07, 15.106], [1.914, 8.557, 15.106], [1.982, 9.91, 13.077], [3.996, 0.004, 9.064], [3.996, 1.409, 11.078], [6.011, 2.805, 11.078], [6.01, 4.212, 9.08], [3.996, 0.004, 13.092], [3.996, 1.41, 15.106], [5.994, 2.828, 15.106], [6.01, 4.212, 13.076], [3.996, 5.577, 9.15], [3.996, 7.053, 11.078], [5.995, 8.477, 11.078], [6.01, 9.91, 9.079], [3.996, 5.577, 13.006], [3.996, 7.058, 15.106], [6.078, 8.557, 15.106], [6.01, 9.91, 13.077], [0.013, 0.017, 17.164], [0.022, 1.365, 19.197], [1.991, 2.795, 19.212], [1.983, 4.19, 17.195], [0.001, 0.042, 21.26], [0.021, 1.361, 23.361], [1.911, 2.909, 23.355], [1.982, 4.186, 21.238], [0.005, 5.608, 17.249], [0.011, 7.077, 19.19], [1.985, 8.487, 19.2], [1.978, 9.896, 17.202], [0.092, 5.7, 21.177], [0.013, 7.074, 23.365], [1.999, 8.693, 23.355], [1.978, 9.901, 21.224], [3.983, 11.241, 17.246], [3.977, 1.374, 19.196], [6.002, 2.711, 19.125], [6.004, 4.199, 17.197], [3.998, 11.261, 21.173], [3.979, 1.363, 23.356], [6.085, 2.836, 23.442], [6.009, 4.19, 21.238], [3.985, 5.593, 17.237], [3.982, 7.077, 19.193], [6.005, 8.471, 19.211], [6.012, 9.899, 17.198], [3.905, 5.672, 21.186], [3.982, 7.073, 23.362], [5.993, 8.67, 23.341], [6.015, 9.901, 21.222], [0.013, 0.017, 25.429], [0.022, 1.365, 27.463], [1.991, 2.795, 27.478], [1.983, 4.19, 25.461], [0.001, 0.042, 29.525], [0.021, 1.361, 31.627], [1.911, 2.909, 31.621], [1.982, 4.186, 29.504], [0.005, 5.608, 25.514], [0.011, 7.077, 27.456], [1.985, 8.487, 27.466], [1.978, 9.896, 25.468], [0.092, 5.7, 29.442], [0.013, 7.074, 31.63], [1.999, 8.693, 31.621], [1.978, 9.901, 29.489], [3.983, 11.241, 25.511], [3.977, 1.374, 27.462], [6.002, 2.711, 27.39], [6.004, 4.199, 25.463], [3.998, 11.261, 29.438], [3.979, 1.363, 31.621], [6.085, 2.836, 31.708], [6.009, 4.19, 29.504], [3.985, 5.593, 25.503], [3.982, 7.077, 27.459], [6.005, 8.471, 27.477], [6.012, 9.899, 25.464], [3.905, 5.672, 29.452], [3.982, 7.073, 31.627], [5.993, 8.67, 31.606], [6.015, 9.901, 29.488]]}, "superlattice_after_relaxing": {"cell_A": [[7.992, 0.0, 0.0], [0.0, 11.302, 0.0], [0.0, 0.0, 32.644]], "symbols": ["Ge", "Ge", "Ge", "Ge", "Ge", "Ge", "Ge", "Ge", "Ge", "Ge", "Ge", "Ge", "Ge", "Ge", "Ge", "Ge", "Ge", "Ge", "Ge", "Ge", "Ge", "Ge", "Ge", "Ge", "Ge", "Ge", "Ge", "Ge", "Ge", "Sn", "Ge", "Ge", "Ge", "Ge", "Ge", "Ge", "Ge", "Ge", "Ge", "Ge", "Ge", "Ge", "Ge", "Ge", "Ge", "Ge", "Ge", "Ge", "Ge", "Ge", "Ge", "Ge", "Ge", "Ge", "Ge", "Ge", "Ge", "Ge", "Ge", "Ge", "Ge", "Sn", "Ge", "Ge", "Zn", "Se", "Zn", "Se", "Zn", "Se", "Zn", "Se", "Zn", "Se", "Zn", "Se", "Zn", "Te", "Zn", "Se", "Zn", "Se", "Zn", "Se", "Zn", "Te", "Zn", "Te", "Zn", "Se", "Zn", "Se", "Zn", "Te", "Zn", "Se", "Zn", "Se", "Zn", "Se", "Zn", "Se", "Zn", "Se", "Zn", "Se", "Zn", "Se", "Zn", "Te", "Zn", "Se", "Zn", "Se", "Zn", "Se", "Zn", "Te", "Zn", "Te", "Zn", "Se", "Zn", "Se", "Zn", "Te", "Zn", "Se"], "positions_A": [[0.002, 0.038, 1.136], [-0.004, 1.585, 3.023], [1.986, 2.974, 3.043], [1.978, 4.273, 0.974], [-0.001, 0.175, 5.019], [-0.002, 1.561, 7.056], [1.998, 2.976, 7.085], [1.979, 4.358, 5.054], [0.002, 5.669, 1.22], [-0.002, 7.226, 3.096], [1.991, 8.627, 3.062], [1.997, 9.956, 1.009], [-0.001, 5.8, 5.086], [-0.001, 7.22, 7.086], [1.911, 8.706, 7.089], [1.98, 10.055, 5.059], [3.993, 0.01, 1.247], [3.997, 1.589, 3.102], [6.003, 2.981, 3.076], [6.014, 4.27, 1.012], [3.994, 0.147, 5.083], [3.994, 1.557, 7.086], [5.99, 2.974, 7.096], [6.01, 4.361, 5.077], [3.995, 5.642, 1.141], [3.997, 7.217, 3.008], [6.0, 8.635, 3.047], [5.993, 9.953, 0.979], [3.995, 5.721, 4.937], [3.993, 7.206, 7.046], [6.077, 8.705, 7.084], [6.009, 10.056, 5.053], [-0.002, 0.176, 9.086], [-0.002, 1.553, 11.086], [1.979, 2.953, 11.118], [1.98, 4.362, 9.116], [-0.001, 0.185, 13.09], [-0.007, 1.451, 15.184], [1.995, 2.845, 15.028], [1.981, 4.388, 13.108], [-0.002, 5.804, 9.089], [-0.002, 7.208, 11.091], [1.992, 8.623, 11.11], [1.98, 10.06, 9.114], [-0.004, 5.827, 13.105], [-0.006, 7.113, 15.188], [1.927, 8.555, 15.025], [1.981, 10.069, 13.105], [3.993, 0.151, 9.088], [3.993, 1.557, 11.09], [6.008, 2.95, 11.112], [6.008, 4.362, 9.119], [3.991, 0.165, 13.097], [3.996, 1.45, 15.172], [5.99, 2.85, 15.005], [6.005, 4.388, 13.092], [3.994, 5.729, 9.159], [3.993, 7.205, 11.09], [5.994, 8.623, 11.114], [6.008, 10.06, 9.114], [3.994, 5.757, 13.035], [3.996, 7.051, 15.266], [6.059, 8.567, 15.042], [6.005, 10.072, 13.111], [0.003, -0.01, 17.086], [0.025, 1.193, 19.224], [1.984, 2.625, 19.202], [1.964, 4.088, 17.209], [0.002, -0.106, 21.282], [0.02, 1.228, 23.357], [1.914, 2.769, 23.316], [1.979, 4.046, 21.206], [0.001, 5.622, 17.064], [0.014, 6.938, 19.149], [1.983, 8.355, 19.177], [1.979, 9.812, 17.168], [0.088, 5.56, 21.133], [0.016, 6.926, 23.331], [2.004, 8.542, 23.316], [1.983, 9.766, 21.199], [3.986, 11.263, 17.042], [3.974, 1.211, 19.151], [6.011, 2.533, 19.079], [6.021, 4.085, 17.171], [4.003, 11.126, 21.143], [3.983, 1.225, 23.33], [6.086, 2.704, 23.397], [6.008, 4.045, 21.179], [3.987, 5.504, 17.258], [3.975, 6.944, 19.248], [6.003, 8.321, 19.204], [6.007, 9.811, 17.2], [3.904, 5.525, 21.209], [3.988, 6.927, 23.368], [5.996, 8.521, 23.314], [6.015, 9.761, 21.204], [0.017, -0.125, 25.411], [0.023, 1.216, 27.445], [1.989, 2.645, 27.423], [1.984, 4.046, 25.42], [0.004, -0.123, 29.502], [0.026, 1.27, 31.587], [1.904, 2.901, 31.65], [1.982, 4.028, 29.438], [0.011, 5.471, 25.488], [0.016, 6.932, 27.441], [1.989, 8.346, 27.421], [1.982, 9.754, 25.426], [0.091, 5.53, 29.419], [0.013, 7.016, 31.576], [2.007, 8.682, 31.648], [1.985, 9.755, 29.435], [3.986, 11.105, 25.49], [3.981, 1.232, 27.447], [6.011, 2.567, 27.342], [6.011, 4.058, 25.423], [4.002, 11.11, 29.425], [3.988, 1.307, 31.589], [6.111, 2.812, 31.772], [6.014, 4.024, 29.465], [3.988, 5.444, 25.493], [3.985, 6.933, 27.437], [6.008, 8.328, 27.424], [6.015, 9.76, 25.425], [3.909, 5.489, 29.397], [3.98, 7.001, 31.519], [5.981, 8.654, 31.62], [6.016, 9.755, 29.423]]}, "run_times": ["r²SCAN+rVV10 relaxation of a strained layer in VASP, 2 runs (32 atoms): 1,994 to 2,249 s each on 16 vCPUs (AMD EPYC).", "r²SCAN and HSE06 levels of a strained layer in VASP, 2 runs (32 atoms): 1,917 to 3,306 s each on 16 vCPUs (AMD EPYC).", "r²SCAN levels of a strained layer, without and with spin–orbit coupling, in VASP, 2 runs (32 atoms): 754 to 1,308 s each on 16 vCPUs (AMD EPYC, Intel Xeon).", "r²SCAN relaxation of the superlattice in VASP (128 atoms): 4,316 s on 60 vCPUs (AMD EPYC)."]}